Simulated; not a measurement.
{"formula": "LaAl", "space_group": "Pbcm", "property": "electric field gradients and quadrupole couplings", "method": {"name": "r²SCAN", "program": "dft", "known_error": "In our tests on 74 crystals, 83 quadrupole couplings of various elements lay typically 10% from the measured ones, and within 25% four times in five, though small ones can be far off."}, "notes": ["The gradients are for atoms at rest. Vzz is the tensor's principal value of largest size. A coupling is the size of eQVzz/h, for the isotope's tabulated quadrupole moment Q (Stone, IAEA, INDC(NDS)-0833, 2021). A site's number counts its element's sites in the structure's order."], "caution": "Some of these results are doubtful; see the notes after them.", "values": {"sites": {"La1": {"Vzz_1e21_V_per_m2": -11.2, "asymmetry": 0.87, "isotope": "139La", "quadrupole_coupling_size_MHz": 55.6, "highest_NQR_line_MHz": 10.9}, "La2": {"Vzz_1e21_V_per_m2": -12.3, "asymmetry": 0.9, "isotope": "139La", "quadrupole_coupling_size_MHz": 61.3, "highest_NQR_line_MHz": 12.0}, "Al1": {"Vzz_1e21_V_per_m2": 1.4, "asymmetry": 0.12, "Vzz_axis": "along c (towards a neighbouring Al)", "isotope": "27Al", "quadrupole_coupling_size_MHz": 4.95, "highest_NQR_line_MHz": 1.48}, "Al2": {"Vzz_1e21_V_per_m2": 1.26, "asymmetry": 0.93, "Vzz_axis": "at 32° to its shortest bond (to Al)", "isotope": "27Al", "quadrupole_coupling_size_MHz": 4.47, "highest_NQR_line_MHz": 1.2}}}, "structure": {"cell": {"a": 6.079, "b": 12.079, "c": 5.819}, "sites": [["La", "4d", 0.0896, 0.1629, 0.25], ["La", "4d", 0.334, 0.4934, 0.25], ["Al", "4c", 0.5763, 0.25, 0], ["Al", "4d", 0.1707, 0.8962, 0.25]], "relaxed_in": "r²SCAN", "starting_structure": "a guess, made by putting other elements into another crystal's structure, and relaxing or resizing it with learned potentials"}, "ground_state": {"method": "r²SCAN", "program": "dft", "energy_above_hull_meV_per_atom": 0, "magnetic_order": "none"}, "notes_on_the_results": {"notes": ["By Löwdin's projections, Al1's p orbital along the axis of Vzz holds 0.67 electrons, and the two across it 0.80 each on average; Al2's p orbital along the axis of Vzz holds 0.69 electrons, and the two across it 0.80 each on average. These counts move charge from anions to cations, so they compare only between sites with like neighbours, and to about 0.03 electron. In our tests an imbalance of under 0.2 electron followed the gradient poorly.", "At La1 and La2, a coarser mesh of k-points may change the gradient by up to a quarter, or by 0.04 × 10²¹ V/m² where it is small.", "Where the asymmetry is near 1, Vzz's sign and axis say little."]}, "run_times": {"this_property": ["r²SCAN single point with electric field gradients, 2 runs (16 atoms): 9 s (216 k-points) and 23 s (448 k-points) on 16 vCPUs.", "r²SCAN single point (16 atoms, 216 k-points): 12 s on 16 vCPUs (AMD EPYC).", "Together these used 12 vCPU-minutes."]}}